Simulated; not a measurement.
{"formula": "HgGaCl3", "space_group": "P2_1", "property": "effective masses", "method": {"name": "r²SCAN+rVV10 without spin–orbit coupling or phonons, as the bare bands' conductivity masses, averaged over each edge's carriers at 300 K", "program": "The DFT code and BoltzTraP2 26.3.1", "known_error": "In our tests against HSE06 with spin–orbit coupling, r²SCAN's mean masses were 8% off for the electrons of 12 semiconductors and 13% off for the holes of nine, which were mostly too light."}, "notes": ["A carrier's mass is the harmonic mean over directions.", "The distance to the next band is the least at one k-point, among the states within 0.1 eV of the edge.", "Coordinates of k are in the reciprocal axes of the conventional cell.", "The remaining notes are on the crystal's structure and ground state.", "The gap of a halide in r²SCAN+rVV10 is typically 25 to 35% too narrow, by our tests."], "caution": "The crystal's structure or ground state is in some doubt; see the notes after the results.", "values": {"electron_mass_mₑ": 0.75, "electron_masses_by_direction_mₑ": {"at 10° from a": 0.56, "along b": 0.73, "at 10° from the normal to the ab plane": 1.2}, "electron_density_of_states_mass_mₑ": 0.76, "effective_density_of_conduction_states_at_300_K_per_cm3": 1.6e+19, "conduction_bottom_at": "zone-boundary point k = (0.5, 0, 0)", "distance_to_the_next_conduction_band_eV": 0.66, "hole_mass_mₑ": 2.3, "hole_masses_by_direction_mₑ": {"along a": 0.92, "along b": 6.0, "normal to the ab plane": 30}, "hole_density_of_states_mass_mₑ": 4.7, "effective_density_of_valence_states_at_300_K_per_cm3": 2.5e+20, "valence_top_at": "near k = (0.5, 0, −0.25)", "distance_to_the_next_valence_band_eV": 0.08}, "structure": {"cell": {"a": 6.122, "b": 5.887, "c": 7.046, "beta": 95.16}, "sites": [["Hg", "2a", 0.2472, 0, 0.2765], ["Ga", "2a", 0.1359, 0.3709, 0.7842], ["Cl", "2a", 0.1565, 0.0057, 0.7303], ["Cl", "2a", 0.3299, 0.4502, 0.051], ["Cl", "2a", 0.3537, 0.5142, 0.5655]], "relaxed_in": "r²SCAN+rVV10", "starting_structure": "a calculated one from the Alexandria database"}, "ground_state": {"method": "r²SCAN+rVV10", "program": "dft", "energy_above_hull_meV_per_atom": 7, "magnetic_order": "none"}, "notes_on_the_results": {"notes": ["The valence band comes within 0.02 eV of its top at the zone-boundary point k = (0.5, 0, 0) too.", "The remaining notes are on the crystal's structure and ground state.", "The crystal's relaxation moved far from the starting structure."]}, "run_times": {"this_property": ["r²SCAN+rVV10 single point with band energies, 5 runs (10 atoms, 36 k-points): from 8 s (bands at 66 k-points) to 29 s (bands at 320 k-points) on 16 vCPUs (Intel Xeon), summing to 93 s.", "BoltzTraP2, band interpolation and Boltzmann transport (10 atoms, 4 bands, 564 irreducible k-points): 5 s on 4 vCPUs (AMD EPYC).", "Together these used 25 vCPU-minutes."]}}